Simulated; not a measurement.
{"formula": "ZrPdAuZn", "space_group": "F-43m", "property": "Bader charges", "method": {"name": "r²SCAN, with Bader's analysis of the density", "program": "our DFT code", "known_error": "In our tests on over 100 crystals, our DFT code's and VASP's mean charges of an element differed by 0.01 e in the median, and by about 0.3 e at most, in perchlorates, where our DFT code's match a calculation with all the electrons."}, "notes": ["A Bader charge is not an oxidation state: in a salt it's usually smaller, and in an alloy it also counts how the atoms share the space.", "Our own script averages the atoms' charges, and gives any maximum of the density on a bond between two like atoms of a non-metal or metalloid to those atoms.", "Electrons between the atoms, as in an electride, count as an atom's unless the density has a maximum there.", "The values leave out spin–orbit coupling."], "structure": {"cell": {"a": 6.486}, "sites": [["Zr", "4a", 0, 0, 0], ["Pd", "4c", 0.25, 0.25, 0.25], ["Au", "4d", 0.75, 0.75, 0.75], ["Zn", "4b", 0.5, 0.5, 0.5]], "relaxed_in": "r²SCAN", "starting_structure": "a calculated one from the Open Quantum Materials Database"}, "values": {"mean_charges_e": {"Zr": 1.79, "Pd": -0.89, "Au": -1.19, "Zn": 0.29}, "mean_basin_volumes_Å3": {"Zr": 13.1, "Pd": 19.6, "Au": 22.3, "Zn": 13.3}}, "ground_state": {"method": "r²SCAN", "program": "our DFT code", "energy_above_hull_meV_per_atom": 75, "magnetic_order": "none"}, "run_times": {"this_property": ["Our DFT code, r²SCAN single point with Bader charges (4 atoms, 15×15×15 k-mesh): 30 s on 4 vCPUs (Intel Xeon)."]}}